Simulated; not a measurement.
{"formula": "GaS", "space_group": "P6_3/mmc", "property": "self-trapping of a carrier as a small polaron", "of": {"carrier": "hole"}, "method": {"name": "r²SCAN+rVV10 supercell at one k-point, searched from several distortions in PBEsol, with the carrier's self-interaction avoided by taking its energy from an orbital of the distorted, neutral cell and its forces from a run with a twentieth of it, and corrected for the cell's size", "program": "VASP 6.6.1, with our DFT code for the permittivities, and pydefect 0.10.1 for the correction", "known_error": "In 34 cases in oxides and halides, of which only three were free holes, it agreed with measurement on whether a carrier traps itself."}, "notes": ["The remaining notes are on the crystal's structure and ground state.", "The gap in r²SCAN+rVV10 is typically 20 to 30% too narrow, by our tests."], "values": {"trapping_energy_eV": null}, "structure": {"cell": {"a": 3.581, "c": 15.507}, "sites": [["Ga", "4e", 0, 0, 0.1714], ["S", "4f", "1/3", "2/3", 0.1024]], "relaxed_in": "r²SCAN+rVV10", "starting_structure": "a calculated one from the Materials Project"}, "ground_state": {"method": "r²SCAN+rVV10", "program": "our DFT code", "energy_above_hull_meV_per_atom": 0, "magnetic_order": "none"}, "notes_on_the_results": {"notes": ["The supercell has 56 atoms, and its images lie 9.5 Å apart. In that cell, at one mean-value k-point, away from Γ, VASP relaxed five starting distortions with PBEsol, in which none gave a state that counts as trapped, and then the likeliest that hadn't stayed localised with r²SCAN+rVV10. In r²SCAN+rVV10, at that k-point, the undistorted cell's highest filled orbital is 68% on S and 32% on Ga, counting only what lies within spheres about the atoms. The hole's level is the energy of the highest filled orbital of the distorted, neutral cell.", "Self-trapping energy: not settled, since the hole keeps mostly to one part of the cell, but no two atoms hold a fifth of its orbital, which is the least that counts as localised here.", "In the lowest localised structure that was reached in PBEsol, the hole costs 0.47 eV more than a free one at the valence-band top, and its level lies 0.24 eV below that edge. That energy includes anything that the crystal would gain by the same distortion without the hole. These numbers, and the structure below, are only for information and may be wrong.", "11% of its orbital is on one Ga, with 11% on another Ga and 41% in all on six S nearby. The first Ga's 3 bonds to S, of 2.34 Å, shorten by 0.04 Å, and its bond to Ga, of 2.44 Å, lengthens by 0.06 Å.", "These energies already include pydefect's correction for the cell's small size, mostly for the ions' polarisation beyond it. It lowers the hole's energy by 0.09 eV and deepens its level by 0.18 eV, but those parts depend on the supercell. The correction uses a high-frequency permittivity of 4.9 to 6.4 by axis, and a static permittivity of 5.4 to 9.5 by axis."]}, "run_times": {"this_property": ["Our DFT code, r²SCAN single point, 2 runs (8 atoms): 4 s (98 k-points) and 6 s (363 k-points) on 4 vCPUs (Intel Xeon 6975P-C).", "Our DFT code, r²SCAN single point with band energies, 4 runs (8 atoms, 98 k-points): from 4 s (bands at 17 k-points) to 8 s (bands at 15 k-points) on 4 vCPUs, summing to 22 s.", "Our DFT code, r²SCAN DFPT Γ-point phonons, permittivity and Born charges with their ground state (8 atoms, 128 k-points, 128-point k-mesh for the density and further k-points of its own for the field's response): 15 s on 16 vCPUs (AMD EPYC).", "pydefect, finite-size charge corrections: 3 s on 4 vCPUs (Intel Xeon)."]}}